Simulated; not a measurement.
{"formula": "NaFeTc2O8", "space_group": "C2/m", "property": "magnetic ground state among collinear orders", "method": {"name": "r²SCAN+U (U = 2.5 eV on Fe)", "program": "dft", "known_error": "On oxides and halides with a U in our tests, it told rightly whether a magnet has a net moment or is an antiferromagnet in 158 of 184, missed measured ordered moments by 0.3 μB on average, and gave an order to 10 of 11 that really have none. Its competing phases and elements may have used any of our builds. Put on one zero, their energies agreed within 0.13 meV per atom in nine of ten, but about one magnetic run in fifty ended in another state."}, "notes": ["The moments are spins alone, and a site's is that within a sphere whose radius is about 0.4 of its atom's shortest bond.", "A label such as O2 counts that element's sites, in the structure's order.", "With a U, an order of the d orbitals can distort a crystal far more than it really does."], "caution": "Some of these results are doubtful; see the notes after them.", "values": {"magnetic_order": "ferromagnetic", "kind_of_order_is_decided_in_this_method": true, "net_moment_μB_per_formula_unit": 3.0, "magnetisation_T": 0.2, "site_moments_μB": {"Fe": 3.44, "Tc": -0.19, "O2": -0.04}, "spin_polarisation_at_fermi_level_percent": -100, "whole_band_gap_of_the_insulating_spin_eV": 3.08, "list_of_orders": [{"order": "parallel spins", "energy_meV_per_magnetic_atom": 0}, {"order": "spins opposed in none of the Fe–Fe pairs at 5.71 Å and all at 6.29 Å", "energy_meV_per_magnetic_atom": 7.8}, {"order": "spins opposed in 2/3 of the Fe–Fe pairs at 5.71 Å and all at 6.29 Å", "energy_meV_per_magnetic_atom": 79}, {"order": "spins opposed in 2/3 of the Fe–Fe pairs at 5.71 Å and none at 6.29 Å", "energy_meV_per_magnetic_atom": 85}]}, "structure": {"cell": {"a": 9.888, "b": 5.713, "c": 6.287, "beta": 90.2}, "sites": [["Na", "2a", 0, 0, 0], ["Fe", "2c", 0, 0, 0.5], ["Tc", "4i", 0.333, 0, 0.7851], ["O", "4i", 0.1621, 0, 0.7133], ["O", "4i", 0.3435, 0, 0.0566], ["O", "8j", 0.0874, 0.2477, 0.3101]], "relaxed_in": "r²SCAN+U (U = 2.5 eV on Fe)", "starting_structure": "a calculated one from the Alexandria database"}, "ground_state": {"method": "r²SCAN+U", "program": "dft", "energy_above_hull_meV_per_atom": 108}, "notes_on_the_results": {"notes": ["By their coarse meshes of k-points, the list's energies can be several meV off.", "The polarisation is averaged over about 0.1 eV, and is negative since it favours the minority spin.", "The crystal's relaxation began in space group P-3m1 with 12 atoms in the primitive cell, and didn't keep that symmetry.", "The pairs that O bridges at over 140° are Fe–O–Tc at 3.75 Å (155 to 164°), all opposed.", "This is the lowest state found from 22 collinear starts. The list's distances and energies, per Fe, are from rougher runs with fewer k-points, on one structure close to the final one. With the two compared states relaxed and with the full k-points, the best other state lies 7.5 meV per Fe higher. The list leaves out further states, from +111 up.", "The starting structure's symmetry leaves electrons in a partly filled degenerate level, so strains that split it were tried too, and led to this state.", "The electrons with a U may settle in several states, and this is the lowest that a search found in this cell. The orbitals with a U have less symmetry than the starting structure, and the atoms were free to follow.", "The ground state's Fermi level lies about 0.4 eV above a gap of about 0.5 eV, with 1 electron between them for every 12 atoms. It is a half-metal, with its gap in the majority spin.", "The crystal comes out as a metal with its U, which suits insulators: a U favours moments, and an order of charges or orbitals that would open a gap can be missed."]}}